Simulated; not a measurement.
{"material": "amorphous Er₁O₀.₉₁N₀.₃₉ on monolayer MoSe₂", "family": "amorphous insulators on monolayer channels", "design": {"channel": "MoSe2", "host": "Er", "guest": null, "share": 0.3, "nitrogen": 0.3}, "what": "one periodic stack of partly crystallised Er₁O₀.₉₁N₀.₃₉ and monolayer MoSe₂, with two interfaces", "formula": "Er51Mo12H8N21O49Se24", "method": "A stack is periodic, with one perfect trigonal prismatic sheet of 12 formula units between the two faces of a film of the insulator. The film was melted and quenched alone by the learned potential PET-MAD, with every mass set to 25 u, and four hydrogens on each face, which extra anions balance (two H₂O in an oxide). Restraints kept it within 21 Å, the anions apart, and each hydrogen on an anion near its face. That potential, with D3's dispersion, laid the sheet on the film and set the stack's height. Then r²SCAN+rVV10 relaxed its atoms for up to about eight steps at Γ, and r²SCAN at one other k-point lined up the sheet and the film's middle by the potentials at their atoms. The insulator's edges are medians over 6 cells of the glass alone, which PET-MAD quenched and r²SCAN relaxed. They are from PBE0 with 1/ε∞ of exact exchange, in one snapshot of PET-MAD's zero-point and 300 K vibrations. The sheet is cut from the 2H crystal, as r²SCAN+rVV10 relaxes that. Its edges are the free sheet's in HSE06, each moved as spin–orbit coupling moves r²SCAN's. The code is our DFT code, but for the crystal, the spin–orbit shifts and the glass's ε∞, which are VASP's.", "check_against_measurements": {"summary": "This method failed its check, against 20 barriers for holes by photoemission on MoS₂ and WS₂ of one or more layers. A change of insulator was 1.31 eV off (root mean square), where 0.5 was allowed and predicting no change gives 1.28. The values were 1.0 eV off, and the worst, one each of TiO₂ and ZnO, 2.5 eV. Three changes of channel on silica were 0.95 eV off, against 0.57. Six conduction edges by internal photoemission were from 0.4 eV too low to 1.4 eV too high. These figures are from before hydrogen was tethered to the anions in the melt. The channel's gap, which the barrier for electrons subtracts, is unchecked, as are the density, the permittivity and the bonds.", "properties": {}}, "known_limit": "Where our DFT code holds a lanthanide's 4f shell in the core, it uses pslibrary's PAW files with an added f projector. That projector was set by agreement with VASP, so a repeat in VASP isn't wholly independent.", "caveats": ["The barriers rest on the dipoles of the film's faces, which the potential and the assumed amount of hydrogen set, and the standard errors leave that out. The potential feels no long-range field, and nothing keeps a film unpolarised. So a stack's barriers are for the film's middle, between faces whose own can differ by 2 eV. An insulator that is grown on a sheet may meet it quite differently, and its screening of the sheet's gap isn't included.", "A stack has a gap if r²SCAN gives it over 0.3 eV at its one k-point. The others are averaged in, and the mean is unsound if they are the majority.", "The learned potential treated Er as Y. DFT has Er with its 4f shell in the core, so the edges leave out any 4f levels.", "By our own rule, a cell is partly crystallised if its cations' strongest Bragg peak is over half a perfect crystal's. Glassy ones have 0.15 to 0.4 of it, and some lie between.", "The hybrid's gaps of these glasses can miss those of real films by about 2 eV either way. Silica's is 9.9 eV against a measured 8.9 (Afanas'ev and Stesmans, 2000).", "The quick quench leaves defects in some films, such as molecules of water, or silicon with under four anions."], "this_stack": {"electron_barrier_ev": 2.084, "hole_barrier_ev": -0.425, "r2scan_gap_at_one_k_point_ev": 0.569}, "mean_of_all_stacks": {"electron_barrier_ev": null, "hole_barrier_ev": null, "percent_with_a_gap": 25.0}, "partly_crystallised": true, "strongest_bragg_peak_of_the_cations": 0.714, "closest_pair_across_without_hydrogen": {"atoms": "Se–O", "angstrom": 3.16}, "hydrogens_on_no_anion": 0, "oxygens_with_two_or_more_hydrogens": 0, "quench_ps": 14.4, "structure_from_learned_potential": {"lattice_angstrom": [[11.46, 0.0, 0.0], [-5.73, 9.924, 0.0], [0.0, 0.0, 25.338]], "sites_fractional": [["Mo", 0.1698, 0.661, 0.0623], ["Se", 0.8364, 0.3284, 0.9974], ["Se", 0.8344, 0.3242, 0.126], ["Mo", 0.3342, 0.9916, 0.06], ["Se", 0.0036, 0.6607, 0.9963], ["Se", 0.0025, 0.6609, 0.1276], ["Mo", 0.1675, 0.1586, 0.0616], ["Se", 0.8326, 0.8232, 0.999], ["Se", 0.8358, 0.8273, 0.1272], ["Mo", 0.3351, 0.4938, 0.0626], ["Se", 0.0015, 0.1599, 0.9968], ["Se", 0.0029, 0.1596, 0.128], ["Mo", 0.5015, 0.8272, 0.062], ["Se", 0.1685, 0.4925, 0.9974], ["Se", 0.1688, 0.4936, 0.1281], ["Mo", 0.5033, 0.3285, 0.0607], ["Se", 0.1665, 0.9927, 0.9952], ["Se", 0.1708, 0.9933, 0.1264], ["Mo", 0.6671, 0.6588, 0.0628], ["Se", 0.3359, 0.3278, 0.9973], ["Se", 0.334, 0.3245, 0.1266], ["Mo", 0.8356, 0.9938, 0.0625], ["Se", 0.5013, 0.6598, 0.9968], ["Se", 0.5013, 0.6606, 0.1279], ["Mo", 0.6689, 0.1583, 0.0605], ["Se", 0.3353, 0.8248, 0.9956], ["Se", 0.336, 0.829, 0.1272], ["Mo", 0.8365, 0.4951, 0.0619], ["Se", 0.5022, 0.16, 0.995], ["Se", 0.5024, 0.1609, 0.1231], ["Mo", 0.0031, 0.8268, 0.062], ["Se", 0.6704, 0.4956, 0.9956], ["Se", 0.6683, 0.4924, 0.1269], ["Mo", 0.0033, 0.3262, 0.0626], ["Se", 0.6704, 0.9918, 0.996], ["Se", 0.6675, 0.9939, 0.1275], ["O", 0.7221, 0.53, 0.6268], ["O", 0.3348, 0.1511, 0.8145], ["N", 0.4738, 0.1101, 0.2462], ["Er", 0.1382, 0.7453, 0.3687], ["Er", 0.8066, 0.7425, 0.8372], ["Er", 0.8017, 0.3912, 0.8336], ["O", 0.9847, 0.1455, 0.8009], ["Er", 0.2831, 0.3362, 0.2587], ["O", 0.8174, 0.4562, 0.235], ["O", 0.4483, 0.0383, 0.754], ["O", 0.5757, 0.2642, 0.6781], ["Er", 0.1346, 0.7204, 0.6108], ["O", 0.1874, 0.324, 0.5313], ["O", 0.4402, 0.7078, 0.7588], ["N", 0.1355, 0.1015, 0.2551], ["Er", 0.9982, 0.4603, 0.714], ["Er", 0.6733, 0.1667, 0.7225], ["Er", 0.4417, 0.6971, 0.6004], ["Er", 0.6094, 0.652, 0.2673], ["Er", 0.3756, 0.8387, 0.7214], ["O", 0.8803, 0.2011, 0.5554], ["N", 0.2572, 0.361, 0.4095], ["Er", 0.1172, 0.3921, 0.8341], ["Er", 0.6712, 0.1176, 0.5056], ["Er", 0.3288, 0.5147, 0.4771], ["Er", 0.287, 0.7895, 0.486], ["Er", 0.64, 0.4681, 0.5033], ["N", 0.6864, 0.5396, 0.3288], ["N", 0.5604, 0.9766, 0.3564], ["O", 0.1468, 0.7324, 0.7396], ["Er", 0.0854, 0.4049, 0.586], ["Er", 0.9859, 0.119, 0.5068], ["O", 0.0062, 0.7972, 0.6437], ["O", 0.2753, 0.0025, 0.3679], ["O", 0.7008, 0.864, 0.8094], ["N", 0.5698, 0.3474, 0.4299], ["N", 0.2395, 0.3041, 0.8716], ["N", 0.8743, 0.2339, 0.6772], ["Er", 0.9208, 0.6672, 0.2797], ["O", 0.826, 0.1158, 0.2858], ["Er", 0.4873, 0.7559, 0.3646], ["O", 0.5914, 0.3054, 0.8616], ["N", 0.9133, 0.9312, 0.5579], ["O", 0.4035, 0.5535, 0.3191], ["Er", 0.7752, 0.4, 0.3841], ["N", 0.9873, 0.5069, 0.625], ["Er", 0.3271, 0.0888, 0.5161], ["O", 0.8579, 0.9467, 0.6735], ["N", 0.2653, 0.4559, 0.6375], ["O", 0.1433, 0.7927, 0.2801], ["O", 0.6689, 0.3031, 0.5408], ["Er", 0.2636, 0.0101, 0.2813], ["O", 0.7045, 0.1691, 0.8072], ["O", 0.4975, 0.4528, 0.2322], ["O", 0.7009, 0.2652, 0.3177], ["O", 0.5739, 0.6002, 0.8528], ["O", 0.5533, 0.6555, 0.4257], ["O", 0.8821, 0.6016, 0.8572], ["Er", 0.4724, 0.4361, 0.377], ["Er", 0.0121, 0.8395, 0.4955], ["Er", 0.6718, 0.8182, 0.7276], ["N", 0.6051, 0.8896, 0.561], ["Er", 0.7859, 0.0504, 0.8532], ["Er", 0.7798, 0.0667, 0.3817], ["O", 0.9818, 0.0768, 0.3673], ["Er", 0.9166, 0.98, 0.2892], ["Er", 0.4532, 0.3773, 0.8424], ["O", 0.7873, 0.9998, 0.4628], ["O", 0.1219, 0.3762, 0.2789], ["Er", 0.1881, 0.4768, 0.3572], ["O", 0.5639, 0.6574, 0.6645], ["Er", 0.183, 0.1415, 0.3896], ["Er", 0.0923, 0.6885, 0.8288], ["Er", 0.1123, 0.0767, 0.8424], ["Er", 0.7694, 0.0335, 0.6209], ["N", 0.1502, 0.0692, 0.7031], ["Er", 0.606, 0.0278, 0.2746], ["Er", 0.4949, 0.1063, 0.3974], ["O", 0.7399, 0.2105, 0.4263], ["O", 0.3773, 0.263, 0.319], ["Er", 0.7948, 0.7439, 0.6286], ["Er", 0.6796, 0.7985, 0.5031], ["O", 0.9133, 0.2889, 0.8805], ["Er", 0.4857, 0.735, 0.8465], ["O", 0.5224, 0.8016, 0.2596], ["Er", 0.6667, 0.4919, 0.7129], ["O", 0.455, 0.3962, 0.7486], ["Er", 0.7625, 0.3657, 0.6172], ["O", 0.79, 0.4099, 0.742], ["O", 0.7165, 0.8398, 0.3405], ["N", 0.4531, 0.0158, 0.4773], ["O", 0.1509, 0.3913, 0.7466], ["Er", 0.9187, 0.3462, 0.2775], ["Er", 0.7684, 0.713, 0.3872], ["O", 0.1376, 0.0575, 0.4707], ["N", 0.25, 0.6279, 0.8616], ["Er", 0.5848, 0.3388, 0.269], ["Er", 0.4984, 0.092, 0.84], ["Er", 0.3599, 0.3751, 0.588], ["Er", 0.0239, 0.8406, 0.7303], ["N", 0.9865, 0.5036, 0.3421], ["N", 0.796, 0.709, 0.7397], ["O", 0.0984, 0.746, 0.4505], ["O", 0.3093, 0.1678, 0.591], ["O", 0.5496, 0.9435, 0.8712], ["O", 0.0077, 0.4856, 0.8009], ["N", 0.5032, 0.5534, 0.5362], ["Er", 0.3681, 0.172, 0.7279], ["Er", 0.0188, 0.1695, 0.7178], ["O", 0.3257, 0.7692, 0.6436], ["Er", 0.3586, 0.5096, 0.7163], ["N", 0.1838, 0.8859, 0.5494], ["N", 0.908, 0.9548, 0.885], ["O", 0.6089, 0.9591, 0.6895], ["O", 0.0521, 0.8649, 0.8159], ["O", 0.7947, 0.6781, 0.4768], ["O", 0.827, 0.7779, 0.2496], ["N", 0.2896, 0.6699, 0.4093], ["O", 0.9639, 0.7853, 0.3543], ["Er", 0.1078, 0.0055, 0.6151], ["O", 0.2494, 0.6171, 0.5405], ["H", 0.451, 0.0851, 0.2073], ["H", 0.8221, 0.4629, 0.1969], ["H", 0.4432, 0.7603, 0.2375], ["H", 0.1073, 0.071, 0.2166], ["H", 0.9269, 0.9464, 0.9236], ["H", 0.9239, 0.3044, 0.918], ["H", 0.2371, 0.3323, 0.9098], ["H", 0.254, 0.6348, 0.9021]]}, "structure_after_r2scan": {"lattice_angstrom": [[11.46, 0.0, 0.0], [-5.73, 9.924, 0.0], [0.0, 0.0, 25.338]], "sites_fractional": [["Mo", 0.1466, 0.641, 0.0582], ["Se", 0.8128, 0.3084, 0.9934], ["Se", 0.8115, 0.3056, 0.1234], ["Mo", 0.312, 0.9738, 0.0569], ["Se", 0.98, 0.6413, 0.9922], ["Se", 0.9806, 0.6425, 0.1236], ["Mo", 0.1455, 0.141, 0.0585], ["Se", 0.8101, 0.8056, 0.9932], ["Se", 0.8128, 0.8077, 0.1242], ["Mo", 0.3127, 0.4747, 0.0592], ["Se", 0.9792, 0.1405, 0.9922], ["Se", 0.9796, 0.1405, 0.1245], ["Mo", 0.4803, 0.8085, 0.0579], ["Se", 0.1465, 0.4736, 0.9929], ["Se", 0.1456, 0.4746, 0.1245], ["Mo", 0.4805, 0.3087, 0.0582], ["Se", 0.1446, 0.9747, 0.9918], ["Se", 0.1466, 0.9739, 0.1234], ["Mo", 0.6454, 0.6399, 0.059], ["Se", 0.3134, 0.3083, 0.9937], ["Se", 0.3126, 0.307, 0.1247], ["Mo", 0.8132, 0.9745, 0.0584], ["Se", 0.4791, 0.6402, 0.9927], ["Se", 0.4799, 0.6427, 0.1244], ["Mo", 0.6454, 0.1393, 0.0572], ["Se", 0.313, 0.8068, 0.9918], ["Se", 0.3136, 0.809, 0.1234], ["Mo", 0.8131, 0.4754, 0.0582], ["Se", 0.4793, 0.1414, 0.9913], ["Se", 0.4789, 0.1401, 0.1216], ["Mo", 0.9788, 0.8075, 0.0581], ["Se", 0.6466, 0.4754, 0.9922], ["Se", 0.647, 0.4737, 0.1243], ["Mo", 0.9803, 0.307, 0.0587], ["Se", 0.6483, 0.974, 0.9917], ["Se", 0.646, 0.9749, 0.1239], ["O", 0.7307, 0.5372, 0.6274], ["O", 0.3353, 0.1557, 0.8098], ["N", 0.4842, 0.1206, 0.2507], ["Er", 0.1391, 0.7311, 0.3745], ["Er", 0.8029, 0.7413, 0.8316], ["Er", 0.8043, 0.3958, 0.8254], ["O", 0.9821, 0.146, 0.7971], ["Er", 0.2996, 0.3477, 0.2649], ["O", 0.8418, 0.4732, 0.2409], ["O", 0.4502, 0.0455, 0.7497], ["O", 0.5751, 0.2701, 0.6761], ["Er", 0.1346, 0.7282, 0.6264], ["O", 0.1862, 0.3215, 0.5297], ["O", 0.4423, 0.7107, 0.7555], ["N", 0.1486, 0.1119, 0.2645], ["Er", 0.993, 0.4461, 0.7091], ["Er", 0.6704, 0.1713, 0.7193], ["Er", 0.446, 0.6881, 0.5991], ["Er", 0.6194, 0.6588, 0.2731], ["Er", 0.3885, 0.8465, 0.7181], ["O", 0.8866, 0.2022, 0.5578], ["N", 0.2706, 0.3676, 0.4096], ["Er", 0.1172, 0.3978, 0.828], ["Er", 0.6873, 0.1343, 0.5082], ["Er", 0.3486, 0.5245, 0.476], ["Er", 0.3028, 0.7917, 0.4891], ["Er", 0.6491, 0.4751, 0.5066], ["N", 0.6931, 0.5497, 0.3293], ["N", 0.5697, 0.9872, 0.3635], ["O", 0.1517, 0.7514, 0.7301], ["Er", 0.1026, 0.4247, 0.5802], ["Er", 0.9896, 0.1193, 0.5112], ["O", 0.9951, 0.7992, 0.6458], ["O", 0.2968, 0.0378, 0.3761], ["O", 0.6994, 0.8649, 0.8067], ["N", 0.5896, 0.3651, 0.4313], ["N", 0.2415, 0.3092, 0.8651], ["N", 0.8697, 0.2325, 0.6778], ["Er", 0.9253, 0.6793, 0.2886], ["O", 0.8381, 0.1275, 0.2946], ["Er", 0.5009, 0.7657, 0.3682], ["O", 0.594, 0.3125, 0.8519], ["N", 0.912, 0.9284, 0.5582], ["O", 0.4189, 0.5654, 0.3212], ["Er", 0.7839, 0.4033, 0.3878], ["N", 0.9968, 0.5132, 0.6241], ["Er", 0.323, 0.0733, 0.5248], ["O", 0.8542, 0.947, 0.6732], ["N", 0.2676, 0.4537, 0.6339], ["O", 0.1486, 0.8106, 0.2918], ["O", 0.6889, 0.3168, 0.542], ["Er", 0.2803, 0.0274, 0.292], ["O", 0.7058, 0.1726, 0.8027], ["O", 0.5097, 0.4661, 0.2334], ["O", 0.714, 0.2783, 0.32], ["O", 0.5718, 0.6027, 0.8479], ["O", 0.5572, 0.653, 0.4272], ["O", 0.8848, 0.6045, 0.8491], ["Er", 0.4846, 0.4416, 0.3795], ["Er", 0.019, 0.8361, 0.4996], ["Er", 0.6703, 0.818, 0.7255], ["N", 0.6142, 0.8796, 0.5671], ["Er", 0.7871, 0.053, 0.8466], ["Er", 0.788, 0.0697, 0.3882], ["O", 0.9895, 0.0774, 0.3755], ["Er", 0.9275, 0.9963, 0.297], ["Er", 0.4535, 0.3803, 0.8343], ["O", 0.7926, 0.0094, 0.4686], ["O", 0.1366, 0.387, 0.2829], ["Er", 0.2066, 0.485, 0.36], ["O", 0.5649, 0.654, 0.6657], ["Er", 0.1892, 0.1468, 0.3998], ["Er", 0.0911, 0.6914, 0.819], ["Er", 0.1132, 0.0834, 0.8349], ["Er", 0.7707, 0.0366, 0.6224], ["N", 0.1457, 0.0711, 0.7042], ["Er", 0.6201, 0.0483, 0.2843], ["Er", 0.5052, 0.1151, 0.4066], ["O", 0.7492, 0.2188, 0.4297], ["O", 0.4038, 0.2828, 0.3186], ["Er", 0.7906, 0.7469, 0.6277], ["Er", 0.6995, 0.8129, 0.5077], ["O", 0.9153, 0.2967, 0.8736], ["Er", 0.4875, 0.7391, 0.8405], ["O", 0.5479, 0.8228, 0.2674], ["Er", 0.6645, 0.4946, 0.7096], ["O", 0.4519, 0.3975, 0.7441], ["Er", 0.7713, 0.376, 0.6182], ["O", 0.7897, 0.4115, 0.7366], ["O", 0.7312, 0.8517, 0.3508], ["N", 0.464, 0.0218, 0.4846], ["O", 0.1507, 0.3896, 0.7426], ["Er", 0.9337, 0.3581, 0.2851], ["Er", 0.7687, 0.7117, 0.3937], ["O", 0.1429, 0.0557, 0.4783], ["N", 0.2479, 0.6329, 0.8535], ["Er", 0.5963, 0.3513, 0.2727], ["Er", 0.5022, 0.0989, 0.8331], ["Er", 0.3511, 0.3662, 0.5835], ["Er", 0.0192, 0.8484, 0.7295], ["N", 0.0, 0.5032, 0.3504], ["N", 0.7923, 0.71, 0.7406], ["O", 0.126, 0.7662, 0.4552], ["O", 0.3028, 0.163, 0.5952], ["O", 0.5502, 0.9481, 0.8648], ["O", 0.0102, 0.4901, 0.7933], ["N", 0.5068, 0.5474, 0.5378], ["Er", 0.3672, 0.1749, 0.724], ["Er", 0.0185, 0.1716, 0.7153], ["O", 0.331, 0.7568, 0.6446], ["Er", 0.3587, 0.512, 0.7121], ["N", 0.1803, 0.8807, 0.5588], ["N", 0.9096, 0.9629, 0.8825], ["O", 0.6095, 0.9629, 0.6899], ["O", 0.0528, 0.8696, 0.8139], ["O", 0.8022, 0.682, 0.4817], ["O", 0.8404, 0.7947, 0.2586], ["N", 0.3037, 0.6756, 0.4124], ["O", 0.9604, 0.7581, 0.3678], ["Er", 0.1012, 0.0027, 0.6163], ["O", 0.269, 0.6146, 0.537], ["H", 0.46, 0.0849, 0.213], ["H", 0.855, 0.4895, 0.2034], ["H", 0.4643, 0.7783, 0.2479], ["H", 0.117, 0.0687, 0.2277], ["H", 0.9392, 0.9307, 0.9147], ["H", 0.9283, 0.314, 0.911], ["H", 0.2475, 0.3546, 0.9007], ["H", 0.2578, 0.646, 0.8939]]}, "definitions": "The barrier for holes is the channel's valence edge less the insulator's, and that for electrons is the insulator's conduction edge less the channel's. By our own rule, the glass's valence edge passes over one filled level for every 20 anions, which in oxides usually puts it 0.2 to 0.7 eV under the highest, and with nitrogen can put it further. Its conduction edge passes over up to as many empty levels that are spread over fewer than ten atoms.", "notes_on_the_results": {"why_null": "Most of this design's stacks have no gap, so charge can cross their interfaces and pin the line-up. The mean barriers are left null, as are those of each stack with no gap."}, "run_times": ["r²SCAN and HSE06 on the channel in our DFT code, 2 runs (3 to 12 atoms): 10 to 58 s each on 16 vCPUs (AMD EPYC).", "melt, quench and vibrations of the glass with PET-MAD, 6 runs (99 atoms): 1,935 to 2,659 s each on 4 vCPUs (AMD EPYC).", "r²SCAN relaxation of the glass in our DFT code, 6 runs (99 atoms): 198 to 2,080 s each on 16 vCPUs (AMD EPYC, Intel Xeon).", "levels of the glass in our DFT code, once with HSE06 and twice with dielectric-dependent PBE0, 6 runs (99 atoms): 238 to 650 s each on 16 vCPUs (AMD EPYC, Intel Xeon).", "melt and quench of the film with PET-MAD, 16 runs (129 atoms): 1,368 to 2,570 s each on 4 vCPUs (AMD EPYC, Intel Xeon).", "relaxation of the sheet on the film with PET-MAD and D3, 16 runs (165 atoms): 214 to 756 s each on 4 vCPUs (AMD EPYC).", "r²SCAN+rVV10 relaxation of the stack in our DFT code, 16 runs (165 atoms): 118 to 369 s each on 16 vCPUs (AMD EPYC, Intel Xeon)."]}